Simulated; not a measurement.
{"formula": "Ba2CaAs2", "space_group": "P2_1/c", "property": "effective masses", "method": {"name": "r²SCAN+rVV10 without spin–orbit coupling or phonons, as the bare bands' conductivity masses, averaged over each edge's carriers at 300 K", "program": "The DFT code and BoltzTraP2 26.3.1", "known_error": "We have no test on bands as narrow as its holes', whose masses depend strongly on the functional, and whose real carriers often hop as small polarons, while in our tests the electrons' masses of 12 semiconductors were 8% off HSE06's."}, "notes": ["A carrier's mass is the harmonic mean over directions.", "The distance to the next band is the least at one k-point, among the states within 0.1 eV of the edge.", "Coordinates of k are in the reciprocal axes of the conventional cell.", "The remaining notes are on the crystal's structure and ground state.", "The gap in r²SCAN+rVV10 is typically 20 to 30% too narrow, by our tests."], "values": {"electron_mass_mₑ": 1.2, "electron_masses_by_direction_mₑ": {"at 11° from [10−1]": 0.58, "along b": 2.2, "at 22° from [101]": 2.5}, "electron_density_of_states_mass_mₑ": 2.0, "effective_density_of_conduction_states_at_300_K_per_cm3": 7e+19, "conduction_bottom_at": "near k = (0, 0.2, 0)", "distance_to_the_next_conduction_band_eV": 0.08, "hole_mass_mₑ": 3.2, "hole_masses_by_direction_mₑ": {"at 19° from [101]": 2.8, "at 9° from [10−1]": 3.2, "along b": 3.8}, "hole_density_of_states_mass_mₑ": 3.9, "effective_density_of_valence_states_at_300_K_per_cm3": 2e+20, "valence_top_at": "Γ", "distance_to_the_next_valence_band_eV": 0.0}, "structure": {"cell": {"a": 10.068, "b": 8.456, "c": 8.332, "beta": 97.47}, "sites": [["Ba", "4e", 0.0739, 0.2269, 0.0325], ["Ba", "4e", 0.3236, 0.6628, 0.9488], ["Ca", "4e", 0.376, 0.0947, 0.8499], ["As", "4e", 0.127, 0.563, 0.2397], ["As", "4e", 0.4034, 0.1077, 0.2012]], "relaxed_in": "r²SCAN+rVV10", "starting_structure": "a calculated one from the Alexandria database"}, "ground_state": {"method": "r²SCAN+rVV10", "program": "dft", "energy_above_hull_meV_per_atom": 4, "magnetic_order": "none"}, "run_times": {"this_property": ["r²SCAN+rVV10 single point with band energies, 6 runs (20 atoms, 18 k-points): from 19 s (bands at 28 k-points) to 92 s (bands at 320 k-points) on 16 vCPUs (AMD EPYC), summing to 5.2 min.", "BoltzTraP2, band interpolation and Boltzmann transport (20 atoms, 13 bands, 512 irreducible k-points): 13 s on 4 vCPUs (AMD EPYC).", "Together these used 83 vCPU-minutes."]}}